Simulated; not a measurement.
{"series": "Ions by the loss of H from N2Hₙ, in the gas", "what_changes": "the number of hydrogens, n", "about": "These values are gathered from the members' own records, and the series may have further members that aren't given here. A pair of members is compared in the methods that have both. The methods disagree on it if two put it in opposite orders, each by more than any stated margin, and it's otherwise too close to tell if one is within that margin. Signs are counted likewise. A percentage is null where the mean size is within the margin. Agreement between methods doesn't show that they're right.", "quantities": [{"quantity": "the threshold at 0 K of dissociative attachment, with the electron on what is lost, in eV", "methods_and_checks": ["A threshold is the least energy that an electron has to bring for the parts at rest, with no barrier or resonance calculated, and a negative one means that the step gives out energy. Single points in PySCF, in a triple-zeta basis with diffuse functions (quadruple zeta for CCSD(T)), on ωB97X-D3(BJ) structures, with a shared spin–orbit shift and, unless the value is vertical, zero-point energy. A member may never have been made. Each ion has the lowest form that any start reached. Other isomers weren't searched for, and may lie lower. Thresholds of attachment aren't checked against measurements."], "members": [{"member": "e⁻ + N2H → N2 + H⁻", "ωB97M-V": -1.05, "PBE0-D3(BJ)": -0.68, "r²SCAN-D4": -0.72, "B2GP-PLYP-D3(BJ)": -0.92, "CCSD(T)": -1.12}, {"member": "e⁻ + N2H2 → N2H + H⁻", "ωB97M-V": 1.87, "PBE0-D3(BJ)": 1.92, "r²SCAN-D4": 1.75, "B2GP-PLYP-D3(BJ)": 2.02, "CCSD(T)": 1.95}, {"member": "e⁻ + N2H4 → N2H3 + H⁻", "ωB97M-V": 2.66, "PBE0-D3(BJ)": 2.69, "r²SCAN-D4": 2.53, "B2GP-PLYP-D3(BJ)": 2.85, "CCSD(T)": 2.74}], "agreement": {"margin": 0.05, "all methods": {"on_each_member's_sign": {"agree": 3, "disagree": 0}, "on_each_pair's_order": {"agree": 3, "disagree": 0}}, "PBE0-D3(BJ) against ωB97M-V": {"on_each_member's_sign": {"agree": 3, "disagree": 0}, "on_each_pair's_order": {"agree": 3, "disagree": 0}, "mean_difference": 0.15, "mean_absolute_difference_as_percent_of_the_mean_size": 8.1, "mean_absolute_difference_in_changes_between_members_as_percent_of_their_mean_size": 9.2}, "r²SCAN-D4 against ωB97M-V": {"on_each_member's_sign": {"agree": 3, "disagree": 0}, "on_each_pair's_order": {"agree": 3, "disagree": 0}, "mean_difference": 0.0267, "mean_absolute_difference_as_percent_of_the_mean_size": 10.4, "mean_absolute_difference_in_changes_between_members_as_percent_of_their_mean_size": 12.4}, "B2GP-PLYP-D3(BJ) against ωB97M-V": {"on_each_member's_sign": {"agree": 3, "disagree": 0}, "on_each_pair's_order": {"agree": 3, "disagree": 0}, "mean_difference": 0.157, "mean_absolute_difference_as_percent_of_the_mean_size": 8.4, "mean_absolute_difference_in_changes_between_members_as_percent_of_their_mean_size": 1.6}, "CCSD(T) against ωB97M-V": {"on_each_member's_sign": {"agree": 3, "disagree": 0}, "on_each_pair's_order": {"agree": 3, "disagree": 0}, "mean_difference": 0.03, "mean_absolute_difference_as_percent_of_the_mean_size": 4.1, "mean_absolute_difference_in_changes_between_members_as_percent_of_their_mean_size": 4.0}}}, {"quantity": "the threshold at 0 K of dissociative ionisation, in eV", "methods_and_checks": ["A threshold is the least energy that an electron has to bring for the parts at rest, with no barrier or resonance calculated, and a negative one means that the step gives out energy. Single points in PySCF, in a triple-zeta basis with diffuse functions (quadruple zeta for CCSD(T)), on ωB97X-D3(BJ) structures, with a shared spin–orbit shift and, unless the value is vertical, zero-point energy. A member may never have been made. Each ion has the lowest form that any start reached. Other isomers weren't searched for, and may lie lower. The check that follows covers only the members that are marked as within it. On 16 measured thresholds of dissociative ionisation (of halomethanes, three hydrides and three carbonyls), ωB97M-V is off by a mean of 0.25 eV (2.1%), which passes the limit of 3% that was set beforehand, as do its trends."], "members": [{"member": "e⁻ + N2H → N2⁺ + H + 2 e⁻", "note": "ωB97M-V is 0.51 eV from CCSD(T) for this value, so the main value is unsure.", "ωB97M-V": 15.66, "PBE0-D3(BJ)": 15.63, "r²SCAN-D4": 15.52, "B2GP-PLYP-D3(BJ)": 15.16, "CCSD(T)": 15.15}, {"member": "e⁻ + N2H2 → N2H⁺ + H + 2 e⁻", "note": "It's within the check.", "ωB97M-V": 10.91, "PBE0-D3(BJ)": 10.99, "r²SCAN-D4": 10.96, "B2GP-PLYP-D3(BJ)": 10.75, "CCSD(T)": 10.84}], "agreement": {"margin": 0.05, "all methods": {"on_each_member's_sign": {"agree": 2, "disagree": 0}, "on_each_pair's_order": {"agree": 1, "disagree": 0}}, "PBE0-D3(BJ) against ωB97M-V": {"on_each_member's_sign": {"agree": 2, "disagree": 0}, "on_each_pair's_order": {"agree": 1, "disagree": 0}, "mean_difference": 0.025, "mean_absolute_difference_as_percent_of_the_mean_size": 0.4, "mean_absolute_difference_in_changes_between_members_as_percent_of_their_mean_size": 2.3}, "r²SCAN-D4 against ωB97M-V": {"on_each_member's_sign": {"agree": 2, "disagree": 0}, "on_each_pair's_order": {"agree": 1, "disagree": 0}, "mean_difference": -0.045, "mean_absolute_difference_as_percent_of_the_mean_size": 0.7, "mean_absolute_difference_in_changes_between_members_as_percent_of_their_mean_size": 4.0}, "B2GP-PLYP-D3(BJ) against ωB97M-V": {"on_each_member's_sign": {"agree": 2, "disagree": 0}, "on_each_pair's_order": {"agree": 1, "disagree": 0}, "mean_difference": -0.33, "mean_absolute_difference_as_percent_of_the_mean_size": 2.5, "mean_absolute_difference_in_changes_between_members_as_percent_of_their_mean_size": 7.2}, "CCSD(T) against ωB97M-V": {"on_each_member's_sign": {"agree": 2, "disagree": 0}, "on_each_pair's_order": {"agree": 1, "disagree": 0}, "mean_difference": -0.29, "mean_absolute_difference_as_percent_of_the_mean_size": 2.2, "mean_absolute_difference_in_changes_between_members_as_percent_of_their_mean_size": 9.3}}}]}